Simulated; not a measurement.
{"material": "RuAl(110) on ZrO₂(001) (baddeleyite structure)", "family": "metal films on oxides and halides", "design": {"metal": "RuAl(110)", "substrate": "ZrO2(001)"}, "interface": "RuAl(110) on ZrO₂(001) (baddeleyite structure)", "metal_structure": "caesium chloride", "model": "A clean film on a clean face, at 0 K. It is strained to a common cell with at least six of its atoms to a layer, and never to a smaller one or a multiple of that, even where the two lattices match, so it usually meets the face at many different sites. The work of adhesion is the work to part them, or twice the metal's surface energy if that is less. The contact angle follows from it by the Young–Dupré equation.", "method": "r²SCAN+rVV10 with PAW at 450 eV, in the DFT code. The learned potential PET-MAD searched for the face's reconstruction and the film's placing, and DFT relaxed the lowest that it found, with the ceramic's lower half held and the film's outer layers rigid. There is no dipole correction. Each material's crystal and surface energy, and an insulator's band edges, were calculated once beforehand, and aren't among this design's timed runs.", "check_against_measurements": {"summary": "The work of adhesion was compared with published wetting, mostly read at second hand (Harding 1970, Ogino 1973, Li 1992, Gladkikh 2015, and others). Nearly all is of liquid drops, whose works were divided by 0.78, the median ratio of the liquids' measured tensions to the calculated surface energies. On 46 pairs, changes were 0.73 J/m² off, against 0.84 for predicting none, but changes of substrate alone were no better than predicting none, and Fe, Co and Ni on silica came out about 1 J/m² too low. So the least change is supported only for a change of metal. A single contact angle, fitted to all pairs, does better, at 0.60. Pairs that reacted in the laboratory were left out, though some are allowed here, such as Ti on MgO. The angle was not scored, and the height and the barrier are unchecked. Three pairs that were found later, on Y₂O₃ and BaTiO₃, were missed by 0.4 to 0.6 J/m², and leave those figures nearly as they are. Only 16 of the listed crystals were compared, so the rest are unchecked, as are films of Sb, Bi and compounds.", "properties": {"work of adhesion": {"bar": "missed, with an error in a change of 0.73 J/m² where at most 0.45 was allowed, and 73% of signs right where 80% were needed", "least_change_taken_as_resolved": "0.8 J/m²"}}, "failed": {"a work of adhesion's change between two substrates": "an error in a change of 0.68 J/m², against a bar of 0.45 and 0.60 for predicting no change"}}, "known_limit": "The work to part is the strained film's, while the metal's surface energy is the unstrained one. The contact angle, the cap on the work of adhesion and any interface energy therefore mix the two, and may be biased where the strain changes the film's area by over 5%, as it does in this cell. The size of that bias wasn't calculated.", "warnings": ["The film is perfectly ordered, and none of its elements is let gather at a face. Its contact angle is only formal."], "work_of_adhesion_J_per_m2": 1.87, "work_to_part_J_per_m2": 1.87, "work_to_part_before_sides_relax_J_per_m2": 2.45, "work_to_part_by_PET_MAD_J_per_m2": 1.5, "given_back_as_sides_relax_J_per_m2": {"film": 0.22, "ceramic": 0.37}, "contact_angle_degrees": 108, "metal_surface_energy_J_per_m2": 2.7, "ceramic_surface_energy_mean_of_both_faces_J_per_m2": 1.85, "first_layer_above_highest_ceramic_atom_angstrom": 1.53, "first_layer_to_nearest_ceramic_atom": {"Al–O": {"least_angstrom": 1.87, "mean_angstrom": 2.45, "film_atoms": 6, "film_atoms_near_the_least": 3, "near_means_within_angstrom": 0.35}, "Al–Zr": {"least_angstrom": 2.95, "mean_angstrom": 3.2, "film_atoms": 6, "film_atoms_near_the_least": 4, "near_means_within_angstrom": 0.35}, "Ru–O": {"least_angstrom": 2.01, "mean_angstrom": 2.32, "film_atoms": 6, "film_atoms_near_the_least": 5, "near_means_within_angstrom": 0.35}, "Ru–Zr": {"least_angstrom": 2.74, "mean_angstrom": 3.05, "film_atoms": 6, "film_atoms_near_the_least": 3, "near_means_within_angstrom": 0.35}}, "in_the_top_angstrom_of_a_cell_of_the_bare_face": "2 O and 1 Zr", "area_angstrom2": 80.5, "film_principal_strains": [0.0554, 0.0147], "angle_as_laid_between_film_shortest_in_plane_bond_and_face_shortest_repeat_degrees": 18.8, "k_mesh": [5, 2, 1], "electron_barrier_with_HSE06_edges_eV": 1.32, "ceramic_HSE06_gap_on_its_mesh_eV": 5.23, "barrier_range_over_the_middle_atoms_eV": 0.61, "barrier_definition": "The bulk's HSE06 conduction edge, lined up on the electrostatic potential at the slab's middle atoms, less the slab's r²SCAN+rVV10 Fermi level. The range is the span of those atoms' line-ups. That span is between single sites of a thin, relaxed slab, and isn't the mean's error. In 173 test designs the innermost atoms alone moved the mean by at most about 0.25 eV.", "bulk_HSE06_and_r2SCAN_edges_seconds_on_16_CPUs": 103, "crystals": ["ZrO₂ is indexed in P21/c, with a = 5.131 Å, b = 5.232 Å, c = 5.290 Å, β = 99.2°, as DFT relaxed it.", "RuAl is indexed in Pm-3m, with a = 2.977 Å, as DFT relaxed it. It started from the Crystallography Open Database's entry 1527371, which PET-MAD relaxed first."], "structure_relaxed_by_PET_MAD": {"cell_angstrom": [[0.0, 5.232, 0.0], [-15.392, 0.0, 0.0], [0.0, 0.0, 28.946]], "elements": ["O", "O", "O", "O", "O", "O", "Zr", "Zr", "Zr", "Zr", "Zr", "Zr", "O", "O", "O", "O", "O", "O", "O", "O", "O", "O", "O", "O", "Zr", "Zr", "Zr", "Zr", "Zr", "Zr", "O", "O", "O", "O", "O", "O", "O", "O", "O", "O", "O", "O", "Zr", "Zr", "Zr", "Zr", "Zr", "Zr", "O", "O", "O", "O", "O", "O", "O", "O", "O", "O", "O", "O", "Zr", "Zr", "Zr", "Zr", "Zr", "Zr", "O", "O", "O", "O", "O", "O", "Al", "Al", "Al", "Al", "Al", "Al", "Ru", "Ru", "Ru", "Ru", "Ru", "Ru", "Al", "Al", "Al", "Al", "Al", "Al", "Ru", "Ru", "Ru", "Ru", "Ru", "Ru", "Al", "Al", "Al", "Al", "Al", "Al", "Ru", "Ru", "Ru", "Ru", "Ru", "Ru", "Al", "Al", "Al", "Al", "Al", "Al", "Ru", "Ru", "Ru", "Ru", "Ru", "Ru"], "positions_angstrom": [[-8.759, 1.522, 5.5], [-3.629, 1.522, 5.5], [-13.89, 1.522, 5.5], [-6.431, 4.196, 5.853], [-1.3, 4.196, 5.853], [-11.561, 4.196, 5.853], [-9.981, 0.241, 6.418], [-4.851, 0.241, 6.418], [-15.112, 0.241, 6.418], [-7.605, 2.786, 6.655], [-2.474, 2.786, 6.655], [-12.736, 2.786, 6.655], [-6.096, 1.551, 7.164], [-0.965, 1.551, 7.164], [-11.226, 1.551, 7.164], [-9.188, 3.913, 7.59], [-4.058, 3.913, 7.59], [-14.319, 3.913, 7.59], [-8.831, 1.223, 8.071], [-3.7, 1.223, 8.071], [-13.962, 1.223, 8.071], [-6.849, 3.55, 8.598], [-1.718, 3.55, 8.598], [-11.979, 3.55, 8.598], [-5.176, 2.394, 9.004], [-0.045, 2.394, 9.004], [-10.307, 2.394, 9.004], [-8.047, 4.996, 9.369], [-2.917, 4.996, 9.369], [-13.178, 4.996, 9.369], [-6.39, 0.945, 9.763], [-1.259, 0.945, 9.763], [-11.52, 0.945, 9.763], [-9.638, 3.881, 10.402], [-4.507, 3.881, 10.402], [-14.768, 3.881, 10.402], [-9.169, 1.318, 10.73], [-4.045, 1.337, 10.726], [-14.314, 1.34, 10.739], [-7.26, 4.269, 11.288], [-2.141, 4.279, 11.267], [-12.412, 4.3, 11.273], [-5.615, 0.22, 11.653], [-0.484, 0.227, 11.646], [-10.75, 0.237, 11.661], [-8.477, 2.816, 12.034], [-3.388, 2.86, 12.028], [-13.619, 2.87, 12.051], [-6.787, 1.635, 12.477], [-1.71, 1.662, 12.461], [-11.948, 1.702, 12.46], [-9.976, 3.976, 12.928], [-4.875, 4.0, 13.036], [-15.173, 4.0, 13.032], [-9.586, 1.336, 13.465], [-4.405, 1.345, 13.441], [-14.734, 1.341, 13.445], [-7.658, 3.473, 13.967], [-2.468, 3.694, 13.89], [-12.786, 3.692, 13.906], [-6.014, 2.37, 14.408], [-0.921, 2.476, 14.273], [-11.177, 2.52, 14.345], [-8.771, 5.015, 14.586], [-3.69, 5.072, 14.647], [-13.96, 5.114, 14.705], [-7.008, 0.733, 15.065], [-2.013, 1.027, 15.232], [-12.384, 1.1, 15.134], [-4.903, 3.702, 15.649], [-15.244, 3.594, 15.686], [-10.385, 4.107, 15.356], [-12.466, 4.397, 17.41], [-9.911, 6.332, 17.373], [-14.869, 7.843, 17.228], [-20.334, 4.666, 17.284], [-17.704, 6.41, 17.118], [-22.857, 8.22, 17.373], [-12.443, 6.987, 17.12], [-9.957, 3.666, 17.257], [-15.135, 5.29, 17.181], [-20.184, 7.236, 17.168], [-17.633, 3.802, 17.436], [-22.822, 5.646, 17.084], [-13.786, 6.23, 19.254], [-11.231, 7.99, 19.297], [-16.319, 4.556, 19.364], [-21.486, 6.385, 19.249], [-18.966, 8.04, 19.305], [-24.052, 4.604, 19.295], [-11.219, 5.397, 19.337], [-24.042, 7.201, 19.35], [-13.786, 3.602, 19.297], [-18.942, 5.444, 19.246], [-16.338, 7.155, 19.183], [-21.518, 3.774, 19.293], [-12.51, 4.558, 21.341], [-9.945, 6.302, 21.341], [-15.076, 8.046, 21.341], [-20.206, 4.558, 21.341], [-17.641, 6.302, 21.341], [-22.771, 8.046, 21.341], [-12.51, 7.174, 21.341], [-9.945, 3.686, 21.341], [-15.075, 5.43, 21.341], [-20.206, 7.174, 21.341], [-17.641, 3.686, 21.341], [-22.771, 5.43, 21.341], [-13.793, 6.302, 23.446], [-11.227, 8.046, 23.446], [-16.358, 4.558, 23.446], [-21.489, 6.302, 23.446], [-18.923, 8.046, 23.446], [-24.054, 4.558, 23.446], [-11.227, 5.43, 23.446], [-24.054, 7.174, 23.446], [-13.793, 3.686, 23.446], [-18.923, 5.43, 23.446], [-16.358, 7.174, 23.446], [-21.489, 3.686, 23.446]]}, "structure_relaxed_by_DFT": {"cell_angstrom": [[0.0, 5.232, 0.0], [-15.392, 0.0, 0.0], [0.0, 0.0, 28.946]], "elements": ["O", "O", "O", "O", "O", "O", "Zr", "Zr", "Zr", "Zr", "Zr", "Zr", "O", "O", "O", "O", "O", "O", "O", "O", "O", "O", "O", "O", "Zr", "Zr", "Zr", "Zr", "Zr", "Zr", "O", "O", "O", "O", "O", "O", "O", "O", "O", "O", "O", "O", "Zr", "Zr", "Zr", "Zr", "Zr", "Zr", "O", "O", "O", "O", "O", "O", "O", "O", "O", "O", "O", "O", "Zr", "Zr", "Zr", "Zr", "Zr", "Zr", "O", "O", "O", "O", "O", "O", "Al", "Al", "Al", "Al", "Al", "Al", "Ru", "Ru", "Ru", "Ru", "Ru", "Ru", "Al", "Al", "Al", "Al", "Al", "Al", "Ru", "Ru", "Ru", "Ru", "Ru", "Ru", "Al", "Al", "Al", "Al", "Al", "Al", "Ru", "Ru", "Ru", "Ru", "Ru", "Ru", "Al", "Al", "Al", "Al", "Al", "Al", "Ru", "Ru", "Ru", "Ru", "Ru", "Ru"], "positions_angstrom": [[-8.759, 1.522, 5.5], [-3.629, 1.522, 5.5], [-13.89, 1.522, 5.5], [-6.431, 4.196, 5.853], [-1.3, 4.196, 5.853], [-11.561, 4.196, 5.853], [-9.981, 0.241, 6.418], [-4.851, 0.241, 6.418], [-15.112, 0.241, 6.418], [-7.605, 2.786, 6.655], [-2.474, 2.786, 6.655], [-12.736, 2.786, 6.655], [-6.096, 1.551, 7.164], [-0.965, 1.551, 7.164], [-11.226, 1.551, 7.164], [-9.188, 3.913, 7.59], [-4.058, 3.913, 7.59], [-14.319, 3.913, 7.59], [-8.831, 1.223, 8.071], [-3.7, 1.223, 8.071], [-13.962, 1.223, 8.071], [-6.849, 3.55, 8.598], [-1.718, 3.55, 8.598], [-11.979, 3.55, 8.598], [-5.176, 2.394, 9.004], [-0.045, 2.394, 9.004], [-10.307, 2.394, 9.004], [-8.047, 4.996, 9.369], [-2.917, 4.996, 9.369], [-13.178, 4.996, 9.369], [-6.39, 0.945, 9.763], [-1.259, 0.945, 9.763], [-11.52, 0.945, 9.763], [-9.638, 3.881, 10.402], [-4.507, 3.881, 10.402], [-14.768, 3.881, 10.402], [-9.171, 1.322, 10.696], [-4.045, 1.343, 10.705], [-14.316, 1.342, 10.706], [-7.262, 4.281, 11.277], [-2.139, 4.281, 11.245], [-12.409, 4.308, 11.258], [-5.604, 0.221, 11.669], [-0.485, 0.237, 11.651], [-10.745, 0.242, 11.667], [-8.47, 2.811, 12.031], [-3.388, 2.865, 12.043], [-13.607, 2.867, 12.049], [-6.785, 1.646, 12.433], [-1.709, 1.675, 12.43], [-11.949, 1.708, 12.418], [-9.979, 3.976, 12.909], [-4.872, 4.004, 13.028], [-15.167, 4.019, 13.012], [-9.594, 1.334, 13.411], [-4.404, 1.347, 13.42], [-14.726, 1.348, 13.401], [-7.673, 3.456, 13.954], [-2.439, 3.742, 13.868], [-12.804, 3.659, 13.897], [-6.011, 2.362, 14.399], [-0.882, 2.512, 14.234], [-11.177, 2.534, 14.334], [-8.776, 5.014, 14.547], [-3.667, 5.077, 14.666], [-13.959, 5.123, 14.695], [-7.019, 0.722, 14.989], [-2.055, 1.155, 15.192], [-12.348, 1.051, 15.067], [-4.976, 3.741, 15.631], [-15.285, 3.61, 15.696], [-10.417, 4.145, 15.32], [-12.497, 4.364, 17.391], [-9.932, 6.338, 17.377], [-14.861, 7.832, 17.208], [-20.521, 4.737, 17.201], [-17.719, 6.545, 17.03], [-22.881, 8.255, 17.377], [-12.459, 6.996, 17.066], [-9.962, 3.658, 17.212], [-15.124, 5.293, 17.164], [-20.175, 7.28, 17.143], [-17.792, 3.98, 17.521], [-22.876, 5.702, 17.043], [-13.779, 6.214, 19.233], [-11.24, 7.978, 19.266], [-16.232, 4.482, 19.371], [-21.531, 6.405, 19.229], [-18.973, 7.92, 19.34], [-24.067, 4.615, 19.265], [-11.236, 5.382, 19.302], [-24.061, 7.213, 19.329], [-13.787, 3.579, 19.282], [-18.947, 5.34, 19.126], [-16.341, 7.123, 19.115], [-21.519, 3.784, 19.28], [-12.521, 4.544, 21.314], [-9.956, 6.288, 21.314], [-15.087, 8.032, 21.314], [-20.217, 4.544, 21.314], [-17.652, 6.288, 21.314], [-22.783, 8.032, 21.314], [-12.521, 7.16, 21.314], [-9.956, 3.672, 21.314], [-15.087, 5.416, 21.314], [-20.217, 7.16, 21.314], [-17.652, 3.672, 21.314], [-22.783, 5.416, 21.314], [-13.804, 6.288, 23.419], [-11.239, 8.032, 23.419], [-16.369, 4.544, 23.419], [-21.5, 6.288, 23.419], [-18.935, 8.032, 23.419], [-24.065, 4.544, 23.419], [-11.239, 5.416, 23.419], [-24.065, 7.16, 23.419], [-13.804, 3.672, 23.419], [-18.935, 5.416, 23.419], [-16.369, 7.16, 23.419], [-21.5, 3.672, 23.419]]}, "run_times": ["search of a film's placings with PET-MAD (120 atoms): 86 s on 16 vCPUs (Intel Xeon).", "r²SCAN+rVV10 relaxation of a slab, 5 runs (48 to 120 atoms): 69 to 932 s each on 16 vCPUs (AMD EPYC, Intel Xeon).", "r²SCAN+rVV10 levels of a slab (120 atoms): 85 s on 16 vCPUs (AMD EPYC)."]}